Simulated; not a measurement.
{"formula": "BaY2ZnO5", "space_group": "Pnma", "property": "large polarons", "method": {"name": "r²SCAN, by Fröhlich's model and Feynman's solution of it, from the band masses, the Born charges and the vibrations at Γ", "program": "dft", "known_error": "In our tests on six simple semiconductors and halides, the electrons' coupling lay within 20% of the value that follows from measurements in five (listed by Devreese, arXiv:cond-mat/0004497) and was half of it in CuCl (whose measured phonon we took from memory), and holes, edges of d or f bands and compounds of Pb, Bi or Po weren't tested."}, "notes": ["Masses are in electron masses, at the polar phonons' energy from each band edge, and α is the Fröhlich coupling. The model leaves out short-range forces, which can trap a carrier whatever its α.", "The remaining notes are on the crystal's structure and ground state.", "The gap in r²SCAN is typically 20 to 30% too narrow, by our tests."], "structure": {"cell": {"a": 12.328, "b": 5.71, "c": 7.073}, "sites": [["Ba", "4c", 0.1004, 0.25, 0.0769], ["Y", "4c", 0.2079, 0.25, 0.6198], ["Y", "4c", 0.4255, 0.25, 0.8994], ["Zn", "4c", 0.3497, 0.25, 0.3087], ["O", "4c", 0.3993, 0.25, 0.5738], ["O", "8d", 0.0657, 0.5029, 0.6659], ["O", "8d", 0.2249, 0.4984, 0.358]], "relaxed_in": "r²SCAN", "starting_structure": "a measured one from the Crystallography Open Database"}, "values": {"electron_frohlich_coupling": 3.03, "electron_polaron_binding_meV": 190, "electron_polaron_mass_m_e": 2.4, "hole_frohlich_coupling": 3.34, "hole_polaron_binding_meV": 209, "hole_polaron_mass_m_e": 2.9, "mean_longitudinal_polar_phonon_meV": 60}, "ground_state": {"method": "r²SCAN", "program": "dft", "energy_above_hull_meV_per_atom": 1, "magnetic_order": "none"}, "notes_on_the_results": {"notes": ["ε∞ is 4.20 and ε₀ is 19.3, and 1/ε∞ − 1/ε₀, as a mean over directions, is 0.187. The longitudinal polar modes that screen most lie between 41 and 74 meV.", "Electrons, at Γ: the conductivity mass is 1.2, and α uses ⟨√m⟩² = 1.1. Summed over the polar modes, α is 3.03, and with a mean phonon of 60 meV the length √(ħ/2mω) is 7.5 Å. The polaron is bound by 190 meV, and its mass is 2.4. With the band's anisotropy, the coupling adds to the polaron's mass, to first order, as α = 3.34 would in a round band. By direction and band, the masses run from about 0.71 to 3.5 or more, so one mass stands for them only roughly. The band is no ellipsoid, and by a rough estimate its warping could change the polaron's mass by a tenth to a fifth.", "Holes, at Γ: the conductivity mass is 1.1, and α uses ⟨√m⟩² = 1.3. Summed over the polar modes, α is 3.34, and with a mean phonon of 60 meV the length √(ħ/2mω) is 6.9 Å. The polaron is bound by 209 meV, and its mass is 2.9. With the band's anisotropy, the coupling adds to the polaron's mass, to first order, as α = 4.32 would in a round band. By direction and band, the masses run from about 0.60 to 9.9 or more, so one mass stands for them only roughly.", "Each band within 0.12 eV of an edge is calculated out to 0.4 Å⁻¹ from it, and interpolated smoothly between the calculated directions. The conductivity mass is from the carriers' mean squared speed in those bands, by Boltzmann's weights. Their kT is set to two fifths of the phonons' energy, so that a parabolic band's current would be carried at that energy.", "For the coupling and the range of masses, a band is taken as a parabola in each direction, which understates α and the polaron's mass where it flattens further out. Where it doesn't reach the phonons' energy, the parabola is fitted where it comes nearest to that, and is rough. In the coupling, a split-off band counts by its Boltzmann factor at 300 K, or is left out if it's over 0.04 eV away and flat in some direction. A polaron's mass is the conductivity mass times the factor that Feynman's whole solution gives for the ellipsoid that best fits its band."]}, "run_times": {"this_property": ["r²SCAN DFPT Γ-point phonons, permittivity and Born charges with their ground state (36 atoms, 24 k-points, further k-points of its own for the field's response): 3.0 min on 16 vCPUs (AMD EPYC).", "r²SCAN single point with band energies, 2 runs (36 atoms, 24 k-points): 28 s (bands at 56 k-points) and 81 s (bands at 169 k-points) on 16 vCPUs.", "Together these used 77 vCPU-minutes."]}}